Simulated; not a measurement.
{"property": "binding of a point defect to a dislocation", "host": "SiC", "host_structure": "zinc-blende", "dislocation": "90° Shockley partial", "burgers_vector": "1/6⟨112⟩, 1.78 Å long", "line": "⟨110⟩", "glide_plane": "{111}", "core": "C core", "form": "glide set, with the double-period reconstruction", "defect": "interstitial Li", "series": ["Interstitials at the 90° Shockley partial (C core; double period) in 3C-SiC, by defect", "Interstitial Li at the dislocations of 3C-SiC, by dislocation"], "definition": "The defect's energy in the perfect crystal less that at its best place found at the core, each over the same cell without it, so that a positive value means attraction. The defect is defined by the atoms added and removed, and may take any shape. The main value has the Fermi level at the middle of each method's own gap, and on each side the charge that HSE06 makes stable there, among those found. The cores' own bands keep their filling.", "cell": "A periodic cell of 576 atoms, 12.3 Å long along the line, has two straight dislocations of opposite sign, joined by a ribbon of intrinsic stacking fault. Each lies 15 Å from the nearest other, and the cell was strained to cancel its mean stress, except along the line. The two cores are chemically unlike. One dislocation takes the defect.", "method": "Plane-wave PAW DFT in our DFT code, at 0 K, with no vibrations or spin–orbit coupling. Every run has a cutoff of 330 eV (the middle of its fade, and below the program's default for many elements) and Gaussian smearing of 0.01 eV. r²SCAN relaxed the structures, at its own lattice. The values in HSE06 and a dielectric-dependent r²SCAN hybrid (15.3% exact exchange, which is 1/ε∞ in r²SCAN) are single points on those. Each supercell's energy follows our DFT code's search for lower electronic states, magnetic ones included. The reference is a perfect supercell of 576 atoms with the same length along the line. Forces are under 0.02 eV/Å, at the k-point (¼, ¼, ¼). Charged cells have Kumagai and Oba's correction, with r²SCAN's static permittivity (a mean of 9.8), and the two cells are aligned by the potential at the atoms farthest from the cores. A charge counts only where our own test finds its carriers bound to the defect, and not spread through the cell or along a core. A carrier that only a hybrid's own relaxation would trap is missed.", "search": "At the core the learned potential PET-MAD made 96 relaxations, from unlike hollows and other places and from random leaps. At each charge of the main search another learned potential relaxed 76 starts. In 192 more in all, the interstitial had changed places with a near atom. DFT relaxed 20 structures: the lowest of those, and at other charges its own lowest and some with a bond opened. The perfect crystal was searched likewise, with 2 in DFT.", "known_errors": "This kind of calculation missed its small check against measurements. In Si, r²SCAN binds neutral O 44% and neutral B 90% more strongly than measured, and neutral Au 53% more weakly, though measurements average over sites. A weaker check of sites, mostly against images of nitride alloys, passed with 9 of 10: in eight cases in GaN, AlN and diamond (four from one experiment) r²SCAN puts the solute on the observed side of the core, as its size alone would, and in GaN it picks the dislocation that gathers more Al, but not the one that gathers more Mg. Binding energies in other hosts, and the charge levels, are unchecked. In 15 repeats, a cell with 1.8 times the atoms changed r²SCAN's binding by 0.025 eV (3%) on average, and by up to 0.08 eV (20%) for a charged dopant in GaAs. In 5, a longer line changed it by 0.016 eV (1%) on average. In 29 random cases, two searches from different seeds, one twice as wide and neither with exchanges of atoms, gave main values within 0.05 eV in 25. For a vacancy and an interstitial in SiC they differed by 0.6 and 0.7 eV (19 and 66%). In 6 cases the energy at some charge differed by over 0.1 eV, so the other charges and the levels are less sure. On 67 bindings in 14 semiconductors, r²SCAN in VASP differed by 0.024 eV (2%) on average, and at most by 0.18 eV (43%), for Cu in InP. That leaves out five in which VASP ended in another spin state, and those in which it gave no value. In 58 tests of r²SCAN, PBEsol and RPBE on small cells, these settings gave forces within 0.5% of those at 600 eV with the default cores.", "charge": {"at_the_core": 1, "in_the_perfect_crystal": 1}, "binding_energy_eV": {"r²SCAN": 0.88, "HSE06": 0.86, "dielectric-dependent r²SCAN hybrid": 0.88}, "agreement": "All find attraction. They span 0.02 eV, or 2% of their mean size.", "by_charge": {"+3": {"r²SCAN at the core": "leaves holes in a band", "r²SCAN in the perfect crystal": "not calculated"}, "+1": {"r²SCAN at the core": "5 C + 2 Si at 1.91–2.33 Å, 0.0 μB", "r²SCAN in the perfect crystal": "4 C + 6 Si at 1.89–2.27 Å, 0.0 μB", "binding_eV": {"r²SCAN": 0.88, "HSE06": 0.86}}, "0": {"r²SCAN at the core": "4 C + 1 Si at 1.88–2.34 Å, 1.0 μB, but not stable while the clean core is neutral, so the core itself may hold these carriers", "r²SCAN in the perfect crystal": "leaves electrons in a band"}, "−1": {"r²SCAN at the core": "4 C + 2 Si at 1.85–2.31 Å, 0.0 μB, but not stable while the clean core is neutral, so the core itself may hold these carriers", "r²SCAN in the perfect crystal": "not calculated"}, "−3": {"r²SCAN at the core": "leaves electrons in a band", "r²SCAN in the perfect crystal": "not calculated"}}, "charge_levels": {"about": "Transitions between the charges that count, in eV above the perfect crystal's valence edge, so with no shallow, hydrogen-like ones. HSE06 has only the charges that r²SCAN makes stable in or near its gap, at the core or in the crystal. The core's are given only within the window in which the clean core stays neutral, as judged by the clean array's bands and by opening a bond to trap two carriers.", "r²SCAN": {"crystal's_gap": 1.72, "in_the_perfect_crystal": "none found", "window": [0.52, 1.72], "at_the_core": "none found", "binding_eV_with_the_Fermi_level_at_the_window's_ends": [0.88, 0.88]}, "HSE06": {"crystal's_gap": 2.23, "in_the_perfect_crystal": "none found", "window": [0.55, 2.23], "at_the_core": "none found", "binding_eV_with_the_Fermi_level_at_the_window's_ends": [0.86, 0.86]}}, "by_place": {"about": "r²SCAN's binding at each unlike place that it relaxed, with the charge +1 there and in the perfect crystal.", "columns": ["x from the core's middle (Å)", "y", "the clean site's volume (% over the crystal's)", "nearest atoms", "binding (eV)"], "rows": [[-1.6, 1.7, 4.3, "5 C + 2 Si at 1.91–2.33 Å", 0.88], [1.0, 1.6, 5.8, "4 C + 6 Si at 1.99–2.48 Å", 0.5], [0.1, 4.4, 4.8, "4 C + 6 Si at 1.91–2.33 Å", 0.34], [-1.1, -0.4, -1.5, "5 C + 3 Si at 1.93–2.40 Å", 0.25], [1.1, 1.7, 3.9, "5 C + 2 Si at 1.87–2.33 Å", 0.25]]}, "structures_in_r²SCAN": {"about": "Of the main states. Atoms are given in Å from the guest, with z along the line, and at the core y normal to {111}. The crystal's nearest neighbours are 1.89 Å apart. An interstitial's clean site is the six nearest atoms of the clean cell. A Löwdin charge depends on its basis, and suits only a comparison of the two places.", "clean_core": {"period_ang": 6.16, "in_6.16_ang_of_line": {"rings_of_3_4_5_or_7_atoms": {"5": 4, "7": 8}, "atoms_without_their_four_usual_neighbours": {"C bonded to 1 C and 3 Si": 4}}, "shortest_and_longest_bonds_ang": {"Si–C": [1.82, 2.01], "C–C": [1.68, 1.69]}, "least_and_greatest_bond_angle_deg": [92, 136]}, "at_the_core": {"ang_from_the_core's_middle": 2.3, "side": "away from the extra half-plane (stretched)", "clean_site's_Voronoi_volume_percent_over_the_crystal's": 4.3, "electron's_potential_energy_at_the_clean_site_over_the_far_atoms'_eV": -0.34, "nearest_atoms": "5 C + 2 Si at 1.91–2.33 Å", "host_atoms_that_moved_over_0.3_bonds": 0, "Lowdin_charge_e": 0.78, "moment_added_to_the_cell_muB": 0.0, "charge_correction_eV": 0.09, "atoms": ["Li 0.00 0.00 0.00", "C -0.53 -1.83 -0.17", "C 1.78 0.87 0.17", "C -1.11 0.86 -1.47", "C -1.09 0.84 1.56", "C 1.05 -1.80 -0.82", "Si 0.80 1.56 -1.46", "Si -1.36 -1.09 1.55", "Si 0.79 1.51 1.70", "Si -1.49 -1.06 -1.59", "Si 2.25 -1.06 0.40", "Si -2.04 1.55 0.05", "Si 1.13 -1.05 -2.71"]}, "in_the_perfect_crystal": {"nearest_atoms": "4 C + 6 Si at 1.89–2.27 Å", "host_atoms_that_moved_over_0.3_bonds": 0, "Lowdin_charge_e": 0.78, "moment_added_to_the_cell_muB": 0.0, "charge_correction_eV": 0.1, "atoms": ["Li 0.00 0.00 0.00", "C -0.89 0.63 1.54", "C -0.89 0.63 -1.54", "C 0.00 -1.89 0.00", "C 1.78 0.63 0.00", "Si 0.92 1.31 1.60", "Si -0.93 -1.31 -1.60", "Si -0.93 -1.31 1.60", "Si 0.92 1.31 -1.60", "Si 1.85 -1.31 0.00", "Si -1.85 1.31 0.00"]}}, "run_times": ["r²SCAN relaxation of the host alone in the dipole's cell, with a search for lower electronic states, in our DFT code (576 atoms): 19 s on one H100.", "a search of a defect's sites and shapes, with the learned potential PET-MAD, 2 runs (576 atoms): 338 to 561 s each on 16 vCPUs (AMD EPYC).", "r²SCAN relaxation of the defect in the dipole's cell, with a search for lower electronic states, in our DFT code, 20 runs (577 atoms): 19 to 101 s each on one H100.", "relaxations with a learned potential, and not DFT, 13 runs (577 atoms): 7 to 24 s each on one shared H100.", "r²SCAN relaxation of the host after the guest has left, in the dipole's cell, with a search for lower electronic states, in our DFT code (576 atoms): 18 s on one H100.", "HSE06 single point of the defect in the dipole's cell, with a search for lower electronic states, in our DFT code, 3 runs (577 atoms): 30 to 37 s each on one H100.", "HSE06 single point of the host alone in the dipole's cell, with a search for lower electronic states, in our DFT code (576 atoms): 29 s on one H100.", "r²SCAN relaxation of carriers that the clean core traps, in the dipole's cell, with a search for lower electronic states, in our DFT code, 2 runs (576 atoms): 24 to 63 s each on one H100.", "dielectric-dependent r²SCAN hybrid single point of the defect in the dipole's cell, with a search for lower electronic states, in our DFT code (577 atoms): 42 s on one H100.", "dielectric-dependent r²SCAN hybrid single point of the host alone in the dipole's cell, with a search for lower electronic states, in our DFT code (576 atoms): 43 s on one H100.", "r²SCAN relaxation of the host alone in the perfect supercell, with a search for lower electronic states, in our DFT code (576 atoms): 245 s on 16 vCPUs (AMD EPYC).", "r²SCAN relaxation of the defect in the perfect supercell, with a search for lower electronic states, in our DFT code, 2 runs (577 atoms): 19 to 36 s each on one H100.", "HSE06 single point of the defect in the perfect supercell, with a search for lower electronic states, in our DFT code (577 atoms): 34 s on one H100.", "HSE06 single point of the host alone in the perfect supercell, with a search for lower electronic states, in our DFT code (576 atoms): 29 s on one H200.", "dielectric-dependent r²SCAN hybrid single point of the defect in the perfect supercell, with a search for lower electronic states, in our DFT code (577 atoms): 42 s on one H100.", "dielectric-dependent r²SCAN hybrid single point of the host alone in the perfect supercell, with a search for lower electronic states, in our DFT code (576 atoms): 36 s on one H200."]}